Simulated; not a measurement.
{"formula": "InPF6", "space_group": "R-3m", "property": "electric field gradients and quadrupole couplings", "method": {"name": "r²SCAN", "program": "dft", "known_error": "In our tests on 74 crystals, 83 quadrupole couplings of various elements lay typically 10% from the measured ones, and within 25% four times in five, though small ones can be far off."}, "notes": ["The gradients are for atoms at rest. Vzz is the tensor's principal value of largest size. A coupling is the size of eQVzz/h, for the isotope's tabulated quadrupole moment Q (Stone, IAEA, INDC(NDS)-0833, 2021).", "Spin–orbit coupling is left out, which can move the gradients at and beside In. In our tests it moved some heavy elements' by next to nothing, and Bi's in Bi₂Se₃ by over half.", "The remaining notes are on the crystal's structure and ground state.", "The gap of a halide in r²SCAN is typically 25 to 35% too narrow, by our tests."], "values": {"sites": {"In": {"Vzz_1e21_V_per_m2": 1.13, "asymmetry": 0.0, "Vzz_axis": "along c", "isotope": "115In", "quadrupole_coupling_size_MHz": 21.1, "highest_NQR_line_MHz": 3.52}, "P": {"Vzz_1e21_V_per_m2": -0.068, "asymmetry": 0.0}, "F": {"Vzz_1e21_V_per_m2": 18.7, "asymmetry": 0.08}}}, "structure": {"cell": {"a": 5.368, "c": 14.434}, "sites": [["In", "3a", 0, 0, 0], ["P", "3b", 0, 0, 0.5], ["F", "18h", 0.1422, 0.8578, 0.4353]], "relaxed_in": "r²SCAN", "starting_structure": "a calculated one, made by putting other elements into a structure from the Materials Project or the Crystallography Open Database and relaxing it with the learned potential PET-OMat"}, "ground_state": {"method": "r²SCAN", "program": "dft", "energy_above_hull_meV_per_atom": 34, "magnetic_order": "none"}, "notes_on_the_results": {"notes": ["By Löwdin's projections, In's p orbital along the axis of Vzz holds 0.11 electrons, and the two across it 0.14 each on average. These counts move charge from anions to cations, so they compare only between sites with like neighbours, and to about 0.03 electron. In our tests an imbalance of under 0.2 electron followed the gradient poorly."]}, "run_times": {"this_property": ["r²SCAN single point with electric field gradients (8 atoms, 7×7×7 k-mesh): 5 s on 4 vCPUs (AMD EPYC).", "r²SCAN single point (8 atoms, 7×7×7 k-mesh): 5 s on 4 vCPUs (AMD EPYC).", "Together these used 40 vCPU-seconds."]}}